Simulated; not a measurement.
{"subject": "Segregation of O as an interstitial to the coincidence interface of RuAl(110) with O-terminated α-quartz SiO2(0001)", "series": ["Guests as interstitials at the coincidence interface of RuAl(110) with O-terminated α-quartz SiO2(0001), in which the guest changes", "O as an interstitial at the interfaces of RuAl (CsCl type), in which the other material or the faces that meet changes"], "method": "Plane-wave PAW r²SCAN, at a cutoff of 540 eV, with no spin–orbit coupling, zero-point energy or entropy. The periodic cell has 234 sites and one guest for every 1.26 nm² of the interface, 8.4 Å from its images. Its size is fixed, and its second interface, whose atoms are held, is 13.8 Å away across the RuAl. The learned potential PET-MAD proposed forms at the interface from 66 starts. r²SCAN relaxed 6 of those forms, mostly the likeliest to be lowest. The perfect crystal, in a cell of 128 sites, was searched likewise. Throughout, the perfect crystal included, the guest is an added atom. It may prefer another sort of site, which isn't compared here. A guest beside a vacancy wasn't tried, and a large one may lie lower there. Nor was it tried on the sites of the SiO2 or inside that, where it may lie lower. Relaxations ran to 0.015 eV/Å, looser than the program's default, on 3 k-points with a Gaussian smearing of 0.25 eV. Each energy is a single point on 19 k-points, at a smearing of 0.15 eV, with a search for lower electronic states, extrapolated to no smearing. In those the program solves a few k-points and interpolates to the rest, which isn't its default, and the search's trials take a coarser mesh. The other cells' meshes are about as dense. The other methods are such single points on r²SCAN's lowest structures, scaled to their own volume of RuAl: PBEsol (510 eV, lengths × 0.9975) and RPBE (510 eV, lengths × 1.0131). Neighbours are an element's atoms up to 1.25 times as far as its nearest. A Bader charge is left out where the program warned that the basins are ill-defined. A segregation energy is a form's energy less that of the guest's lowest form in the perfect crystal, so a negative one means that the interface binds it. Whether the guest would dissolve or precipitate isn't tested.", "known_errors": "In our tests on 6 cases at interfaces, twice the area moved the lowest segregation energy by 0.04 eV on average (8% of the mean size, and at most 0.11 eV), and the change in the work of separation by 0.07 eV on average (8% of the mean size, and at most 0.18 eV). Harder searches on other potentials found a form over 0.05 eV lower, in the bulk or at the interface, in none of 20 random cases, and on the faces in 4 of 20. None of those tests had a compound wire or SiO2. An added guest in a conducting compound has many forms. ", "lab_check": "Too few measurements could be compared to pass or fail our segregation energies at interfaces. Against the only one, a loosely measured enthalpy at Al's interface with Al₂O₃, r²SCAN bound the guest too weakly, by 57% of the measured size.", "clean_interface": {"method": "r²SCAN", "surface_cells_of_wire_and_partner": [10, 6], "angle_between_their_shortest_lattice_vectors_deg": 0.0, "wire_strain_percent": 0, "partner_principal_strains_percent": [1.1, -1.0], "wire_thickness_A": 13.8, "partner_thickness_A": 10.7, "wire_atoms_in_a_full_layer": 20, "wire_atoms_added_at_the_interface": 12, "wires_outer_layers": [{"atoms": 12, "spacing_from_the_partners_first_layer_A": 1.12}], "pairs_across_the_interface": {"Al-O": {"shortest_A": 1.73, "within_2.24_A": {"pairs_per_nm2": 15.1, "mean_A": 1.89}}, "Al-Si": {"shortest_A": 2.64, "within_2.78_A": {"pairs_per_nm2": 0.8, "mean_A": 2.64}}, "Ru-O": {"shortest_A": 2.17, "within_2.54_A": {"pairs_per_nm2": 1.6, "mean_A": 2.18}}, "Ru-Si": {"shortest_A": 3.04, "within_3.08_A": {"pairs_per_nm2": 0.8, "mean_A": 3.04}}}, "work_of_separation_J_m2": 6.27, "parted_face": "The faces keep the interface's own arrangement or number of atoms, so they aren't both perfect.", "work_of_adhesion_against_a_perfect_face_J_m2": 5.44, "work_of_parting_one_layer_within_the_wire_J_m2": 3.55, "bonds_that_the_partners_bare_face_formed_A": {"O-O": [1.61, 1.61, 1.61, 1.61, 1.61, 1.62]}, "partner": "Every layer of it has distorted, by 0.17 to 1.03 Å.", "doubts": ["Some of these results are doubtful; see the notes after them."], "found_by": "learned potentials' searches over translations and the number of the wire's formula units, with the lowest forms relaxed in r²SCAN. The orientation and termination were chosen, and the interface was kept sharp.", "antisites": "The clean interface already has Ru on sites of the crystal's Al (2.4 to 2.6 Å from the plane). Sites here are named by their atoms in the clean cell. So a guest or vacancy in such an atom's place is really on the other sublattice, and its binding includes that antisite's removal, while the other element in its place restores the crystal's order.", "notes_on_the_results": {"doubts": ["It has an electronic state 0.10 eV a cell below the one in which it was relaxed."]}}, "doubts": ["Some of these results are doubtful; see the notes after them."], "in_the_perfect_crystal": [{"form": "interstitial", "r²SCAN": {"nearest_site_of_the_clean_cell_A": 1.49, "guest_to_neighbours_A": {"Al": [1.81, 1.81], "Ru": [2.15, 2.15, 2.15, 2.15]}, "guest_Voronoi_volume_A3": 8.4, "largest_move_of_the_host_A": 0.32, "guest_Bader_charge_e": -1.45}}], "at_the_interface": [{"form": "interstitial, 0.2 Å from the plane, towards the SiO2", "such_places_per_nm2": 0.79, "r²SCAN": {"nearest_site_of_the_clean_cell_A": 1.73, "guest_to_neighbours_A": {"Al": [1.8, 1.8], "Ru": [2.12]}, "guest_Voronoi_volume_A3": 12.9, "largest_move_of_the_host_A": 0.66, "guest_Bader_charge_e": -1.56, "segregation_energy_eV": -3.16}}, {"form": "interstitial, on the plane", "such_places_per_nm2": 0.79, "r²SCAN": {"nearest_site_of_the_clean_cell_A": 1.85, "guest_to_neighbours_A": {"Al": [1.8, 1.81], "Ru": [2.13]}, "guest_Voronoi_volume_A3": 12.3, "largest_move_of_the_host_A": 0.61, "guest_Bader_charge_e": -1.57, "segregation_energy_eV": -3.01}}, {"form": "interstitial, 0.4 Å from the plane", "such_places_per_nm2": 0.79, "r²SCAN": {"nearest_site_of_the_clean_cell_A": 1.71, "guest_to_neighbours_A": {"Al": [1.87, 1.87, 1.93], "Ru": [2.31], "O": [2.46, 2.57, 2.77, 2.99, 3.07]}, "guest_Voronoi_volume_A3": 11.0, "largest_move_of_the_host_A": 0.99, "guest_Bader_charge_e": -1.66, "segregation_energy_eV": -2.84}}, {"form": "interstitial, 0.5 Å from the plane", "such_places_per_nm2": 0.79, "r²SCAN": {"nearest_site_of_the_clean_cell_A": 1.41, "guest_to_neighbours_A": {"Al": [1.72, 1.77], "Ru": [2.2]}, "guest_Voronoi_volume_A3": 13.8, "largest_move_of_the_host_A": 0.71, "guest_Bader_charge_e": -1.56, "segregation_energy_eV": -2.79}}, {"form": "interstitial, 0.5 Å from the plane", "such_places_per_nm2": 0.79, "r²SCAN": {"nearest_site_of_the_clean_cell_A": 1.79, "guest_to_neighbours_A": {"Al": [1.75, 1.79], "Ru": [2.17]}, "guest_Voronoi_volume_A3": 13.7, "largest_move_of_the_host_A": 0.61, "guest_Bader_charge_e": -1.55, "segregation_energy_eV": -2.72}}, {"form": "interstitial, 0.4 Å from the plane", "such_places_per_nm2": 0.79, "r²SCAN": {"nearest_site_of_the_clean_cell_A": 1.51, "guest_to_neighbours_A": {"Al": [1.71, 1.75], "Ru": [2.17]}, "guest_Voronoi_volume_A3": 13.7, "largest_move_of_the_host_A": 0.62, "segregation_energy_eV": -2.59}}], "lowest_form": {"segregation_energy_eV": {"r²SCAN": -3.16, "PBEsol": -3.15, "RPBE": -3.16}, "agreement": "The methods agree on the sign. In r²SCAN, PBEsol and RPBE the interface binds the guest. They span 0.01 eV, or 0% of the largest."}, "cohesion": {"method": "The cell is parted between its two materials by 13 Å of vacuum, with a dipole correction, and relaxed. The change in the work of separation is the guest's energy on the faces less that in its lowest form at the interface (Rice and Wang's measure), so a positive one strengthens it and a negative one embrittles it. This is ideal brittle parting, with no plasticity, and it matters only as far as the guest gathers there. r²SCAN relaxed 4 of the potential's forms on the faces. The two materials stay joined at the cell's second interface.", "lab_check": "This sort missed its lab check, of the sign of a guest's effect on adhesion. With the guest in the lowest form that counted on either face, r²SCAN (in some cases r²SCAN+rVV10) had the right sign in 12 of 13 cases where it lowers a measured adhesion, and in 6 of 11 where it raises one (3 of 11 before we found values on oxides' faces unsound, and stopped counting them). With the guest kept on the wire's face those were 9 of 13 and 9 of 11. Most of the measurements are loose, and a bare face can be far more reactive than a real one.", "doubts": ["The bare oxygen-rich face is far more reactive than a real one, and the lowest way of pairing its oxygens wasn't searched for.", "Some of these results are doubtful; see the notes after them."], "with_the_guest_on_the_face_of_the_wire": {"form": "added, 0.9 Å beyond the outermost plane of the face of RuAl", "r²SCAN": {"guest_to_neighbours_A": {"Al": [1.73, 1.73]}, "largest_move_of_the_host_A": 0.05, "guest_Bader_charge_e": -1.72, "change_in_work_function_eV": 0.04, "segregation_energy_eV": -4.08}, "change_in_work_of_separation_eV_per_guest": {"r²SCAN": -0.93, "PBEsol": -0.81, "RPBE": -1.02}, "at_this_coverage": {"r²SCAN": {"J_m2": -0.12, "percent_of_the_clean_work": -1.9}}, "agreement": "The methods agree on the sign. In r²SCAN, PBEsol and RPBE it lowers the work of this parting, which may not be the easiest. They span 0.21 eV, or 21% of the largest."}, "with_the_guest_on_the_face_of_the_other_material": "No value is given. That parting may be the easier one.", "notes_on_the_results": {"doubts": ["In r²SCAN and RPBE, on the faces, the cell without the guest is magnetic, which may be an artefact.", "The clean RuAl parts more easily within itself, so this isn't where the joint would break, and its own atoms may also gain by staying on the other face.", "So its faces are metastable, and the value of a guest that disturbs them is unsure by up to about 1.3 eV."]}}, "structure": {"about": "The lowest form at the interface, relaxed in r²SCAN, in Å, from the guest outwards. The interface is normal to z.", "cell": [[0.0, 8.436, 0.0], [-14.914, 0.0, 0.0], [-0.48, -0.466, 24.499]], "atoms": "O 0.00 0.00 0.00; Al 1.62 -0.52 -0.59; Al -1.59 -0.45 -0.72; Ru -0.20 1.81 -1.08; O 1.78 -2.10 0.32; O -0.36 -1.74 2.12; O -2.74 0.40 0.52; Ru -0.02 -0.12 -2.89; O 2.83 0.33 0.53; O -1.07 0.77 2.59; O -1.29 2.59 0.64; Si -2.07 1.50 1.54; Si 0.78 -2.67 1.49; Si -0.46 -0.57 3.25; Ru -1.22 -2.34 -2.63; Al 1.63 1.93 -2.75; Ru -1.89 1.88 -2.68; Ru 1.31 -2.23 -2.84; O 0.17 -3.84 0.51; O 1.03 -0.34 3.83; Si 3.39 1.60 1.41; O 2.31 2.68 1.93; Ru 2.90 -0.22 -2.81; Al 1.49 -3.69 -0.84; Ru -3.06 -2.63 -0.95; Ru -3.12 -0.34 -2.71; Al -1.34 4.05 -0.44; Al 4.23 0.47 -0.83; Al -4.39 0.07 -0.48; O 1.68 -3.29 2.66; O -3.19 2.31 2.37; O -4.36 -1.58 0.44; O -1.42 -1.07 4.45; Ru -0.05 3.92 -2.78; O 4.39 2.13 0.21; O 4.20 1.05 2.68; Ru -0.17 1.90 -4.77; Al -1.59 -0.24 -4.89; Al 1.44 -0.18 -4.96; O 0.89 3.16 4.14; Si 2.09 3.68 3.21; Ru -0.07 -2.34 -4.89; Si 2.13 -0.80 4.93; O -3.89 -0.57 3.79; O 4.98 -1.31 1.92; Ru -4.47 1.83 -2.73; O -5.28 1.78 0.38; O 3.56 -1.01 4.19; O -3.73 -3.54 2.31; O -1.62 3.95 3.72; Al 4.40 -2.33 -2.74; Ru 2.94 4.06 -2.70; Si 4.71 -0.39 3.22; Al 4.45 2.00 -2.98; Ru -3.13 4.04 -2.60; Si -4.88 -2.74 1.45; Si -3.15 3.68 3.22; Al 4.46 3.77 -0.71; Si -2.91 -0.81 5.05; O 4.66 -3.63 0.68; Al -4.89 3.32 -0.64; Al -4.77 -2.34 -2.81; Si -0.53 3.51 4.85; Ru 2.89 1.91 -4.92; Ru -3.00 -2.36 -4.73; Ru -3.12 1.88 -4.88; O -0.97 2.16 5.62; Ru 2.90 -2.34 -4.88; O 1.70 -2.17 5.68; Ru 5.78 -0.17 -2.65; Si 5.71 -2.64 1.35; O 2.21 0.36 6.05; Al 1.43 3.98 -4.89; Si -5.46 -0.62 3.42; O -5.84 0.77 2.72; Al -1.59 3.99 -4.86; O 3.48 3.84 4.00; O -5.79 -1.92 2.50; Ru -6.05 -0.23 -2.63; Al 4.40 -0.19 -4.93; Al -4.59 -0.26 -4.88; O -2.92 0.47 6.04; Si -6.54 1.44 1.42; O -5.74 -3.85 0.55; Ru -0.09 -0.25 -6.97; O -0.39 -3.71 5.90; O -4.04 3.43 4.54; O -3.41 -2.11 5.86; Si -1.94 1.54 6.75; Al 7.18 -0.56 -0.68; O 6.90 -2.25 0.24; Si 0.60 -2.73 6.74; O 6.09 -0.19 4.01; O 4.22 1.96 5.69; Al 1.38 1.88 -7.01; Al -1.54 1.88 -7.00; O 7.39 0.41 0.74; Al 1.45 -2.34 -7.01; O -0.18 -1.49 7.40; Al -1.62 -2.35 -7.01; Si 4.65 3.34 4.99; Ru -3.07 -0.22 -6.95; Ru 2.91 -0.22 -7.03; Si 3.17 1.43 6.79; Al 4.42 4.00 -4.88; Ru 6.01 4.03 -2.65; O 6.47 -3.36 2.58; Al -4.58 4.02 -4.86; Ru -6.13 3.97 -2.74; O 6.01 3.06 4.17; Ru 5.95 1.89 -4.92; Ru -6.03 1.88 -4.84; O -6.32 -0.78 4.76; Ru 5.82 -2.32 -4.91; Ru -0.08 4.01 -6.97; Al 7.37 1.83 -2.73; O -1.14 0.82 7.95; Al -7.21 -3.63 -0.69; O -7.40 2.73 1.93; Ru -6.06 -2.34 -4.91; O 2.29 2.63 7.39; Al 7.31 -2.23 -2.96; O -2.81 2.75 7.38; Si -5.52 3.61 5.16; Al 4.40 1.88 -6.99; Ru 2.90 3.99 -7.00; Ru -3.07 3.95 -6.95; Al -4.59 1.87 -7.02; Si 7.09 3.71 3.15; Al -4.52 -2.34 -6.96; Al 4.39 -2.34 -7.05; O -6.49 4.08 3.97; O -6.08 2.22 5.77; Si -0.56 -0.52 8.65; Si -4.46 -2.65 6.97; O 4.84 -3.98 6.16; O 1.25 -3.55 7.95; Si 7.05 -0.67 5.22; Al 7.36 -0.22 -4.85; O 4.64 -1.64 7.41; O 3.96 0.78 8.01; O 6.59 -2.12 5.72; O -5.48 -3.71 6.32; Ru 5.88 -0.22 -7.01; Al 1.38 -0.22 -9.11; Al -1.56 -0.25 -9.10; Ru -6.06 -0.24 -6.98; Si 5.64 -2.76 6.84; Ru -0.10 1.88 -9.11; O -5.34 -1.44 7.58; Ru -0.06 -2.36 -9.08; O 7.00 0.41 6.42; O -3.65 -3.34 8.17; Si 1.97 3.61 8.63; O 0.64 -0.10 9.66; Al 7.35 4.01 -4.95; Ru 2.91 1.86 -9.10; Si 4.49 -0.61 8.64; Ru -3.04 1.86 -9.11; O -1.61 -1.30 9.62; Ru 2.88 -2.34 -9.14; Ru -3.07 -2.35 -9.08; Si -3.07 3.68 8.67; Si -6.96 1.58 6.96; Ru 5.87 3.99 -7.02; Al 1.43 3.96 -9.13; Ru -6.04 3.99 -6.99; Al -1.59 3.99 -9.11; O -5.95 1.04 8.10; Al 4.42 -0.25 -9.15; Al -4.56 -0.23 -9.10; O 1.07 2.84 9.77; Si -5.45 -0.34 8.73; Al 7.38 1.88 -7.03; O 3.42 -1.20 9.71; Al 7.34 -2.34 -6.99; O -4.15 -0.20 9.66; O -1.77 3.96 9.59; O 7.01 2.69 7.64; Al 4.36 3.99 -9.11; O -4.17 2.94 9.62; O 3.23 -4.27 9.48; O 6.55 -3.25 8.09; Al -4.52 3.97 -9.09; Ru 5.86 1.87 -9.11; Ru -6.04 1.87 -9.12; Ru 5.88 -2.36 -9.11; Ru -6.05 -2.35 -9.05; O 5.82 -0.25 9.50; Ru -0.31 1.33 11.14; Ru -0.08 -0.24 -11.28; Al 0.94 -0.98 11.22; Al 1.39 1.87 -11.16; Al -2.08 -0.55 11.21; Al -1.47 -2.32 -11.11; Ru -0.87 -2.82 11.08; Al -1.57 1.85 -11.26; Al 1.40 -2.36 -11.26; Ru 2.34 1.48 11.26; Ru 2.87 -0.24 -11.24; Ru -3.05 -0.27 -11.24; Al 7.37 -0.24 -9.10; Ru 2.62 -2.84 11.10; Si 6.89 3.79 8.79; Al -1.92 3.22 11.23; Ru -3.68 1.40 11.16; O -6.51 -0.82 9.92; Ru -0.10 3.96 -11.24; O 5.73 3.40 9.90; Al 0.87 3.78 11.30; Al 3.84 -0.56 11.34; Al 4.00 3.40 10.96; Al -4.48 1.86 -11.16; Al 4.41 1.85 -11.22; Al 4.33 -2.33 -11.18; Al -4.65 -2.30 -11.10; Al -4.96 -0.85 11.26; Ru 2.93 3.95 -11.31; Ru -3.55 -2.97 11.47; Al 7.38 3.97 -9.12; Ru -3.08 4.05 -11.36; O -6.75 3.85 9.80; Ru 5.48 1.37 11.19; Al -5.22 3.48 10.98; Ru 5.93 -0.29 -11.31; Ru -6.09 -0.19 -11.27; Al 6.82 -0.79 10.92; Ru 5.43 -2.86 11.38; Ru -6.56 1.28 11.38; Ru 5.83 4.00 -11.23; Ru -5.99 3.94 -11.22; Ru -6.54 -2.82 11.29; Al 7.31 1.91 -11.14; Al 7.43 -2.38 -11.13; Al 6.94 3.46 11.39"}, "notes_on_the_results": {"doubts": ["In r²SCAN, at the interface, the final single point has forces of up to 0.26 eV/Å, so the form may lie somewhat lower.", "In r²SCAN and RPBE, at the interface, the cell without the guest is magnetic, which may be an artefact."]}, "run_times": ["relaxations with the learned potential PET-MAD, which propose the guest's sites, 4 runs (128 to 234 atoms): 149 to 1,127 s each on 16 vCPUs (AMD EPYC, Intel Xeon).", "r²SCAN relaxation, 2 runs (128 to 129 atoms): 155 to 159 s each on 8 vCPUs (AMD EPYC).", "r²SCAN single point, with a search for lower electronic states, in the DFT code, 5 runs (128 to 235 atoms): 33 to 153 s each on one H100.", "r²SCAN single point, with a search for lower electronic states, in the DFT code (129 atoms): 36 s on one H200.", "PBEsol stresses of the perfect crystal, for its lattice, in the DFT code (2 atoms): 5 s on 16 vCPUs (AMD EPYC).", "PBEsol single point, with a search for lower electronic states, in the DFT code, 2 runs (128 to 129 atoms): 21 to 25 s each on one H200.", "RPBE stresses of the perfect crystal, for its lattice, in the DFT code (2 atoms): 5 s on 16 vCPUs (AMD EPYC).", "RPBE single point, with a search for lower electronic states, in the DFT code, 2 runs (128 to 129 atoms): 22 to 24 s each on one H200.", "r²SCAN relaxation, 13 runs (234 to 235 atoms): 197 to 636 s each on 16 vCPUs (AMD EPYC, Intel Xeon).", "r²SCAN single point, with a search for lower electronic states, in the DFT code, 7 runs (234 to 235 atoms): 1,288 to 4,618 s each on 32 vCPUs (AMD EPYC, Intel Xeon).", "PBEsol single point, with a search for lower electronic states, in the DFT code, 4 runs (234 to 235 atoms): 36 to 64 s each on one H100.", "PBEsol single point, with a search for lower electronic states, in the DFT code (234 atoms): 530 s on 32 vCPUs (Intel Xeon).", "RPBE single point, with a search for lower electronic states, in the DFT code, 4 runs (234 to 235 atoms): 50 to 74 s each on one H100.", "RPBE single point, with a search for lower electronic states, in the DFT code (234 atoms): 902 s on 32 vCPUs (AMD EPYC).", "r²SCAN relaxation, in which at least one calculation stopped for want of memory: 857 s on 16 vCPUs (AMD EPYC).", "r²SCAN relaxation (234 atoms): 1,301 s on 32 vCPUs (Intel Xeon).", "r²SCAN relaxation, 7 runs (234 to 235 atoms): 64 to 86 s each on one H100."]}